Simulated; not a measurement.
{"formula": "PdPtAuIn", "space_group": "F-43m", "property": "Mössbauer parameters", "of": {"nucleus": "197Au"}, "method": {"name": "r²SCAN", "program": "dft", "known_error": "In our tests on ten salts, and no alloy, its splittings missed the measured ones by 0.4 mm/s on average, and by as much where they were small."}, "notes": ["The parameters are for atoms at rest. They are calculated with harder PAW data than usual. Velocities are for the γ ray of 77.3 keV.", "The values leave out spin–orbit coupling."], "caution": "The crystal's structure or ground state is in some doubt; see the notes after the results.", "values": {"sites": {"Au": {"isomer_shift_mm_per_s": null, "quadrupole_splitting_mm_per_s": 0}}}, "structure": {"cell": {"a": 6.457}, "sites": [["Pd", "4a", 0, 0, 0], ["Pt", "4b", 0.5, 0.5, 0.5], ["Au", "4c", 0.25, 0.25, 0.25], ["In", "4d", 0.75, 0.75, 0.75]], "relaxed_in": "r²SCAN", "starting_structure": "a calculated one from the Alexandria database"}, "ground_state": {"method": "r²SCAN", "program": "dft", "energy_above_hull_meV_per_atom": 51, "magnetic_order": "none"}, "notes_on_the_results": {"notes": ["At Au the isomer shift comes out as +0.20 mm/s.", "By Löwdin's projections, Au's d orbitals hold 9.69 electrons. These counts move charge from anions to cations, so they compare only between sites with like neighbours, and to about 0.03 electron.", "The isomer shift is against a source in Pt, from the density at the nucleus by a straight line that is fitted to the measured shifts of 12 sites. It misses those by nearly a fifth of their range, so the shift isn't given as a value.", "The remaining notes are on the crystal's structure and ground state.", "The crystal lies 51 meV per atom above another structure of this formula, one from Alexandria in space group Pmmm."]}, "run_times": {"this_property": ["r²SCAN single point with electric field gradients, 2 runs (4 atoms, 800 eV cutoff): 44 s (18×18×18 k-mesh) and 68 s (25×25×25 k-mesh) on 4 vCPUs.", "r²SCAN single point (4 atoms, 15×15×15 k-mesh): 20 s on 4 vCPUs (Intel Xeon).", "Together these used 8.8 vCPU-minutes."]}}